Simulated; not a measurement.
{"formula": "Na7O2I2Cl", "space_group": "I4/mmm", "property": "Bader charges", "method": {"name": "r²SCAN, with Bader's analysis of the density", "program": "our DFT code", "known_error": "In our tests on over 100 crystals, our DFT code's and VASP's mean charges of an element differed by 0.01 e in the median, and by about 0.3 e at most, in perchlorates, where our DFT code's match a calculation with all the electrons."}, "notes": ["A Bader charge is not an oxidation state: in a salt it's usually smaller, and in an alloy it also counts how the atoms share the space.", "Our own script averages the atoms' charges, and gives any maximum of the density on a bond between two like atoms of a non-metal or metalloid to those atoms.", "The values leave out spin–orbit coupling.", "The remaining notes are on the crystal's structure and ground state.", "The gap in r²SCAN is typically 20 to 30% too narrow, by our tests."], "structure": {"cell": {"a": 4.567, "c": 24.92}, "sites": [["Na", "2a", 0, 0, 0], ["Na", "4e", 0, 0, 0.1804], ["Na", "8g", 0, 0.5, 0.0879], ["O", "4e", 0, 0, 0.0894], ["I", "4e", 0, 0, 0.3132], ["Cl", "2b", 0, 0, 0.5]], "relaxed_in": "r²SCAN", "starting_structure": "a calculated one from the Alexandria database"}, "values": {"mean_charges_e": {"Na": 0.85, "O": -1.62, "I": -0.88, "Cl": -0.94}, "mean_basin_volumes_Å3": {"Na": 9.7, "O": 22.1, "I": 54.1, "Cl": 39.8}}, "ground_state": {"method": "r²SCAN", "program": "our DFT code", "energy_above_hull_meV_per_atom": 6, "magnetic_order": "none"}, "run_times": {"this_property": ["Our DFT code, r²SCAN single point with Bader charges (12 atoms, 144 k-points): 17 s on 4 vCPUs (Intel Xeon)."]}}